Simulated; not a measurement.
{"formula": "Na2CeTiCl8", "space_group": "P2/m", "property": "effective masses", "method": {"name": "r²SCAN+U+rVV10 without spin–orbit coupling or phonons, as the bare bands' conductivity masses, averaged over each edge's carriers at 300 K", "program": "The DFT code and BoltzTraP2 26.3.1"}, "notes": ["A carrier's mass is the harmonic mean over directions.", "The distance to the next band is the least at one k-point, among the states within 0.1 eV of the edge.", "A density-of-states mass is that of one band with both spins which would hold as many carriers.", "The moments are held in their order, which a real crystal may have lost at 300 K. Another order, even of nearly the same energy, can halve or double a heavy mass.", "Values are capped at 50 mₑ. A heavier mass is only rough, and the interpolation's noise can make it far too light.", "These masses can depend strongly on the U, and with the same U two codes differed by a quarter in one of our tests. Real carriers in such a crystal may hop as small polarons, which are left out.", "Coordinates of k are in the reciprocal axes of the conventional cell.", "The remaining notes are on the crystal's structure and ground state.", "r²SCAN leaves the 4f electron of trivalent Ce at the Fermi level, which can make an insulator a metal. A partly filled 4f shell has several states in r²SCAN, and a calculation can end in one that is up to 0.1 eV per atom above the lowest.", "Beside the open 4f shell of trivalent Ce, Eu or Yb, the gap in r²SCAN+U+rVV10 usually opens at the 4f levels, and was 4 to 8 times too narrow in our tests on five oxides.", "r²SCAN+U+rVV10 can choose the wrong magnetic order, or give one to a crystal that really has none."], "caution": "Some of these results are doubtful; see the notes after them.", "structure": {"cell": {"a": 6.121, "b": 7.997, "c": 6.351, "beta": 91.77}, "sites": [["Na", "2i", 0, 0.2622, 0], ["Ce", "1g", 0.5, 0, 0.5], ["Ti", "1h", 0.5, 0.5, 0.5], ["Cl", "2m", 0.2376, 0, 0.1524], ["Cl", "2n", 0.2715, 0.5, 0.1918], ["Cl", "4o", 0.2694, 0.2766, 0.6519]], "relaxed_in": "r²SCAN+U+rVV10 (U = 1.4 eV on Ti)", "starting_structure": "a calculated one from the Alexandria database"}, "values": {"electron_mass_mₑ": 17, "electron_masses_by_direction_mₑ": {"at 3° from c": 8.6, "at 3° from the normal to the bc plane": 30, "along b": 32}, "electron_density_of_states_mass_mₑ": 7.5, "effective_density_of_conduction_states_at_300_K_per_cm3": 5.2e+20, "conduction_bottom_at": "zone-boundary point k = (0.5, 0.5, −0.5)", "distance_to_the_next_conduction_band_of_its_spin_eV": 0.01, "distance_to_the_conduction_bottom_of_the_other_spin_eV": 0.63, "hole_mass_mₑ": "over 50", "hole_masses_by_direction_mₑ": {"at 4° from a": "over 50", "at 4° from the normal to the ab plane": "over 50", "along b": "over 50"}, "hole_density_of_states_mass_mₑ": 23, "effective_density_of_valence_states_at_300_K_per_cm3": 2.7e+21, "valence_top_at": "zone-boundary point k = (0, 0.5, 0)", "distance_to_the_next_valence_band_of_its_spin_eV": 1.17, "distance_to_the_valence_top_of_the_other_spin_eV": 2.53}, "ground_state": {"method": "r²SCAN+U+rVV10", "program": "dft", "energy_above_hull_meV_per_atom": 47, "magnetic_order": "ferromagnetic", "kind_of_order_is_decided_in_this_method": false}, "notes_on_the_results": {"notes": ["Holes, whose edge lies at the zone-boundary point k = (0, 0.5, 0): 880 mₑ at 4° from a, 5200 at 4° from the normal to the ab plane and 30000 along b, with a harmonic mean of 2200. Their density-of-states mass, that of one band with both spins which would hold as many carriers as all their valleys do, is 22.6 mₑ. At the edge's own wavevector, the next band of its spin lies 1.19 eV lower. Among the states within 0.1 eV of the edge, that vertical distance falls to about 1.17 eV. The other spin's edge lies about 2.53 eV lower.", "HSE06 puts the valence top at zone-boundary point k = (0, 0.5, 0.5), so the holes' masses may differ from these.", "The gap of these bands, 0.86 eV, is well under HSE06's, 3.02, but HSE06 can overstate the gaps of such compounds, so either may be the nearer.", "The conduction band may be cerium's 4f, which r²SCAN misplaces.", "The remaining notes are on the crystal's structure and ground state.", "The magnetic order is undecided, since the lowest states are too close to rank with confidence."], "on_the_method": {"known_error": "We have no test on magnets or on bands as narrow as its electrons' and holes', whose masses depend strongly on the functional and the U, and whose real carriers often hop as small polarons."}}, "run_times": {"this_property": ["r²SCAN+U+rVV10 single point with band energies, 4 runs (12 atoms, 144 k-points, spin-polarised): from 86 s (bands at 146 k-points) to 2.6 min (bands at 62 k-points) on 16 vCPUs (Intel Xeon), summing to 8.6 min.", "BoltzTraP2, band interpolation and Boltzmann transport (12 atoms, 6 bands, 168 irreducible k-points): 5 s on 4 vCPUs (AMD EPYC).", "Together these used 2.3 vCPU-hours."]}}